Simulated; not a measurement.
{"formula": "Sr2Rh3Sn", "space_group": "R-3m", "property": "orbital make-up of the electronic states", "method": {"name": "r²SCAN, with Löwdin's projections of the states", "program": "our DFT code", "known_error": "In our tests on 61 crystals, our DFT code and VASP agreed within 0.05 eV on a centre and 1 point on a share nine times in ten, but another choice of orbitals often changes a share by 10 to 60% of itself, and typically moves a centre by 0.1 eV, or by 0.3 for an early metal's d and 0.7 for a metal's p."}, "notes": ["Our DFT code projects the states on free atoms' orbitals, made orthogonal by Löwdin's method, and our own script averages over energy, so counts and shares are approximate.", "A shell's centre is the mean energy of the middle 80% of its filled states, over all its element's atoms, and its marks are the means around their 10% and 90% points. Its count includes its share of the bonds, so a formally empty shell has one too.", "Energies are from the Fermi level, and states are counted down to −12 eV, or −17 for Sn 5s and Sn 5p. A shell may have gaps between its marks, so its centre is a mean and needn't be a level. Weight in a distant band can pull a mark far out, and the centre too.", "Densities of states are of both spins, and are converged to about 5%, except beside narrow peaks and in dips. Those at the Fermi level are averaged over about 0.1 eV, so beside a steep edge they take in its tail.", "The rest of the states lies in shells that aren't named, such as most elements' outer s, or in no orbital, as between the atoms. Most metals' empty p shells aren't projected on, so their neighbours' counts and shares take in part of that weight.", "The empty d shell of Sr is projected on for the shares, and not for the counts.", "The d shell of Sr is wide enough to take in part of the neighbours' states, so its weight at the Fermi level can be too high.", "These states are calculated without spin–orbit coupling, which would split Sn 5p."], "values": {"filled_shells": {"Rh 4d": {"electrons_per_atom": 8.7, "centre_eV": -1.82, "lower_mark_eV": -3.3, "upper_mark_eV": -0.6}, "Sn 5s": {"electrons_per_atom": 1.4, "centre_eV": -8.06, "lower_mark_eV": -8.7, "upper_mark_eV": -4.5}, "Sn 5p": {"electrons_per_atom": 3.0, "centre_eV": -3.01, "lower_mark_eV": -4.4, "upper_mark_eV": -0.8}}, "states_at_the_fermi_level_per_eV_per_atom": 0.55, "mean_states_per_eV_per_atom_in_ranges_from_the_fermi_level": {"−1.5 to 0 eV": 1.27, "−0.3 to 0 eV": 0.57, "0 to 0.3 eV": 0.5, "0 to 1.5 eV": 0.45}, "shares_at_the_fermi_level_percent": {"Rh 4d": 62, "Sn 5p": 14, "Sr 4d": 11, "Sn 5s": 1, "the rest": 12}, "states_at_the_fermi_level_per_eV_per_atom_of_its_element": {"Sr 4d": 0.19, "Rh 4d": 0.68, "Sn 5s": 0.031, "Sn 5p": 0.46}}, "structure": {"cell": {"a": 5.792, "c": 12.745}, "sites": [["Sr", "6c", 0, 0, 0.3732], ["Rh", "9d", 0.5, 0, 0.5], ["Sn", "3a", 0, 0, 0]], "relaxed_in": "r²SCAN", "starting_structure": "a calculated one from the Open Quantum Materials Database"}, "ground_state": {"method": "r²SCAN", "program": "our DFT code", "energy_above_hull_meV_per_atom": 0, "magnetic_order": "none"}, "notes_on_the_results": {"notes": ["Within 1.5 eV of the Fermi level the density of states, per eV and atom and averaged over about 0.1 eV, is highest (2.00) at −0.80 eV. Within 1.5 eV of the Fermi level it is lowest (0.31) at +0.90 eV."]}, "run_times": {"this_property": ["Our DFT code, r²SCAN single point with density of states, 2 runs (6 atoms, 8×8×8 k-mesh, 14×14×14 k-mesh for the density of states): 13 s each on 16 vCPUs (AMD EPYC).", "Of these, the runs added for the analysis of the shells (methods run: r²SCAN) used 3.5 vCPU-minutes.", "Of these, the runs added for the analysis of the Fermi level (methods run: r²SCAN) used 3.5 vCPU-minutes.", "A calculation may also rest on runs that weren't added for it."]}}